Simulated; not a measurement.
{"formula": "Bi2PdIrO8", "space_group": "P2/m", "property": "band gap", "method": {"name": "HSE06, without phonons or spin–orbit coupling", "program": "dft", "known_error": "In our tests HSE06 left no gap in two magnets that are measured to have one of about 1 eV or more."}, "notes": ["The calculation keeps the crystal's symmetry, so it could miss a gap that needs orbitals or charges to order, or atoms to pair.", "Spin–orbit coupling, which is left out, can open a gap in a partly filled 4d or 5d shell.", "An atomic sphere holds only a third to three quarters of a 4d or 5d ion's spin.", "The remaining notes are on the crystal's structure and ground state.", "Without a U, r²SCAN can turn an insulating oxide or halide with moments into a metal.", "The magnetic orders were compared without spin–orbit coupling, which is strong on Ir, and can change which is lowest.", "r²SCAN can give a metal moments that are too large, or that the real one lacks, and can choose the wrong order."], "values": {"band_gap_eV": 0.0, "sizes_of_the_largest_moments_within_atomic_spheres_μB": {"Ir": 0.75, "O": 0.1}}, "structure": {"cell": {"a": 4.852, "b": 6.651, "c": 4.885, "beta": 90.67}, "sites": [["Bi", "2i", 0, 0.2473, 0], ["Pd", "1g", 0.5, 0, 0.5], ["Ir", "1h", 0.5, 0.5, 0.5], ["O", "2m", 0.2145, 0, 0.201], ["O", "2n", 0.2343, 0.5, 0.2135], ["O", "4o", 0.3179, 0.2575, 0.6647]], "relaxed_in": "r²SCAN", "starting_structure": "a calculated one from the Alexandria database"}, "ground_state": {"method": "r²SCAN", "program": "dft", "energy_above_hull_meV_per_atom": 118, "band_gap_eV": 0.0, "band_gap_with_spin_orbit_eV": 0.0, "magnetic_order": "antiferromagnetic"}, "run_times": {"this_property": ["HSE06 single point with band energies (24 atoms, 48 k-points, bands at 10 k-points, spin-polarised): 2.0 min on 16 vCPUs (AMD EPYC).", "HSE06 single point with band energies (24 atoms, 48 k-points, bands at 10 k-points, spin-polarised): 83 s on 32 vCPUs (AMD EPYC).", "PBEsol+U single point, 4 runs (24 atoms, 12 k-points, spin-polarised): 14 to 35 s each on 4 vCPUs, summing to 86 s.", "PBEsol+U search for the lowest filling of the orbitals (24 atoms, 12 k-points, spin-polarised, light settings): 1.8 min on 4 vCPUs (AMD EPYC).", "PBEsol+U single point (24 atoms, 12 k-points, spin-polarised): 31 s on 4 vCPUs (AMD EPYC).", "Together these used 91 vCPU-minutes."]}}